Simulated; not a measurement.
{"formula": "La5RhSn2", "space_group": "Pbam", "property": "Bader charges", "method": {"name": "r²SCAN, with Bader's analysis of the density", "program": "our DFT code", "known_error": "In our tests on over 100 crystals, our DFT code's and VASP's mean charges of an element differed by 0.01 e in the median, and by about 0.3 e at most, in perchlorates, where our DFT code's match a calculation with all the electrons."}, "notes": ["Sites are numbered by element in the order of the structure's list, and are given only where an element's atoms differ by 0.05 e or more.", "A Bader charge is not an oxidation state: in a salt it's usually smaller, and in an alloy it also counts how the atoms share the space.", "Our own script averages the atoms' charges, and gives any maximum of the density on a bond between two like atoms of a non-metal or metalloid to those atoms.", "Electrons between the atoms, as in an electride, count as an atom's unless the density has a maximum there.", "The values leave out spin–orbit coupling."], "values": {"mean_charges_e": {"La": 1.17, "Rh": -2.05, "Sn": -1.91}, "charges_of_unlike_sites_e": {"La1": 0.97, "La2": 1.26, "La3": 1.19}, "mean_basin_volumes_Å3": {"La": 27.2, "Rh": 34.8, "Sn": 43.3}}, "structure": {"cell": {"a": 8.382, "b": 12.638, "c": 4.858}, "sites": [["La", "2a", 0, 0, 0], ["La", "4g", 0.1257, 0.3029, 0], ["La", "4h", 0.1957, 0.5672, 0.5], ["Rh", "2c", 0, 0.5, 0], ["Sn", "4h", 0.0855, 0.8289, 0.5]], "relaxed_in": "r²SCAN", "starting_structure": "a calculated one from the Alexandria database"}, "ground_state": {"method": "r²SCAN", "program": "our DFT code", "energy_above_hull_meV_per_atom": 0, "magnetic_order": "none"}, "run_times": {"this_property": ["Our DFT code, r²SCAN single point with Bader charges (16 atoms, 160 k-points): 25 s on 16 vCPUs (AMD EPYC)."]}}